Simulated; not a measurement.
{"formula": "LiMnO2", "space_group": "I4_1/amd", "property": "orbital make-up of the electronic states", "method": {"name": "r²SCAN+U (U = 1.7 eV on Mn), with Löwdin's projections of the states", "program": "our DFT code", "known_error": "In our tests on eleven compounds of Cr to Ni, VASP's U, which acts on other orbitals than our DFT code's, gave the d states 1 to 9 points more of the valence edge, in one made the lowest empty state another band's, and moved the d states' centre up by up to 0.4 eV and the anion's p down by up to 0.6 in the five where those were compared, while another choice of orbitals often changes a share by 10 to 60% of itself."}, "notes": ["Our DFT code projects the states on free atoms' orbitals, made orthogonal by Löwdin's method, and our own script averages over energy, so counts and shares are approximate.", "A shell's centre is the mean energy of the middle 80% of its filled states, over all its element's atoms, and its marks are the means around their 10% and 90% points. Its count includes its share of the bonds, so a formally empty shell has one too.", "What a shell has below the lowest energy that is counted, as in the 2s bands of N, O and F, is left out, so its count can be short.", "Energies are from the valence-band top, and states are counted down to −12 eV. A shell may have gaps between its marks, so its centre is a mean and needn't be a level. Weight in a distant band can pull a mark far out, and the centre too.", "The U lowers the filled states of the shell that it acts on and raises the empty ones, so these figures depend on its size.", "The shares of the highest filled and the lowest empty state are means over any states that are degenerate with them. Those within 0.3 eV can differ, since a flatter band nearby can outweigh that state.", "The rest of the states lies in shells that aren't named, such as most elements' outer s, or in no orbital, as between the atoms. Most metals' empty p shells aren't projected on, so their neighbours' counts and shares take in part of that weight.", "The remaining notes are on the crystal's structure and ground state.", "A real form can lie above another if it is made at high pressure or temperature. DFT can also misrank two forms, as r²SCAN puts rutile above anatase, and hcp Co above bcc.", "In our tests on oxides, the gap in r²SCAN with a U missed measured ones by 0.5 eV on average, and was about as often too wide as too narrow.", "r²SCAN+U can choose the wrong magnetic order, or give one to a crystal that really has none."], "caution": "The crystal's structure or ground state is in some doubt; see the notes after the results.", "structure": {"origin_choice": 2, "cell": {"a": 5.656, "c": 9.241}, "sites": [["Li", "8c", 0, 0, 0], ["Mn", "8d", 0, 0, 0.5], ["O", "16h", 0, 0.0187, 0.2494]], "relaxed_in": "r²SCAN+U (U = 1.7 eV on Mn)", "starting_structure": "a measured one from the Crystallography Open Database"}, "values": {"filled_shells": {"Mn 3d": {"electrons_per_atom": 5.0, "centre_eV": -3.68, "lower_mark_eV": -5.8, "upper_mark_eV": -1.1}, "O 2p": {"electrons_per_atom": 5.2, "centre_eV": -3.46, "lower_mark_eV": -5.6, "upper_mark_eV": -1.4}}, "shares_within_0.3_eV_of_the_valence_band_top_percent": {"O 2p": 55, "Mn 3d": 41, "the rest": 4}, "shares_within_0.3_eV_of_the_conduction_band_bottom_percent": {"Mn 3d": 56, "O 2p": 37, "the rest": 8}, "shares_of_the_highest_filled_state_percent": {"O 2p": 55, "Mn 3d": 41, "the rest": 4}, "shares_of_the_lowest_empty_state_percent": {"Mn 3d": 57, "O 2p": 32, "the rest": 11}}, "ground_state": {"method": "r²SCAN+U", "program": "our DFT code", "energy_above_hull_meV_per_atom": 17, "magnetic_order": "antiferromagnetic"}, "notes_on_the_results": {"notes": ["The remaining notes are on the crystal's structure and ground state.", "The crystal lies 17 meV per atom above another structure of this formula, one built by analogy with a form of LiDyO₂, in space group P2_1/c.", "In its magnetic order, a distortion strains the crystal by up to 0.2%, which is averaged out in the structure that is given.", "The electrons with a U may settle in several states, and this is the lowest that a search found in this cell."]}, "run_times": {"this_property": ["Our DFT code, r²SCAN+U single point with density of states (16 atoms, 6×6×6 k-mesh, 12×12×12 k-mesh for the density of states, spin-polarised): 70 s on 16 vCPUs (AMD EPYC)."]}}